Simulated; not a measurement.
{"formula": "HfAu", "space_group": "P4/nmm", "property": "orbital make-up of the electronic states", "method": {"name": "r²SCAN, with Löwdin's projections of the states", "program": "our DFT code", "known_error": "In our tests on 61 crystals, our DFT code and VASP agreed within 0.05 eV on a centre and 1 point on a share nine times in ten, but another choice of orbitals often changes a share by 10 to 60% of itself, and typically moves a centre by 0.1 eV, or by 0.3 for an early metal's d and 0.7 for a metal's p."}, "notes": ["Our DFT code projects the states on free atoms' orbitals, made orthogonal by Löwdin's method, and our own script averages over energy, so counts and shares are approximate.", "A shell's centre is the mean energy of the middle 80% of its filled states, over all its element's atoms, and its marks are the means around their 10% and 90% points. Its count includes its share of the bonds, so a formally empty shell has one too.", "Energies are from the Fermi level, and states are counted down to −12 eV, or −17 for Hf 5d. A shell may have gaps between its marks, so its centre is a mean and needn't be a level. Weight in a distant band can pull a mark far out, and the centre too.", "Densities of states are of both spins, and are converged to about 5%, except beside narrow peaks and in dips. Those at the Fermi level are averaged over about 0.1 eV, so beside a steep edge they take in its tail.", "The rest of the states lies in shells that aren't named, such as most elements' outer s, or in no orbital, as between the atoms. Most metals' empty p shells aren't projected on, so their neighbours' counts and shares take in part of that weight.", "These states are calculated without spin–orbit coupling, which would split Au 5d and Hf 5d."], "values": {"filled_shells": {"Hf 5d": {"electrons_per_atom": 3.1, "centre_eV": -2.12, "lower_mark_eV": -5.9, "upper_mark_eV": -0.4}, "Au 5d": {"electrons_per_atom": 9.5, "centre_eV": -5.27, "lower_mark_eV": -6.5, "upper_mark_eV": -3.8}}, "states_at_the_fermi_level_per_eV_per_atom": 0.47, "mean_states_per_eV_per_atom_in_ranges_from_the_fermi_level": {"−1.5 to 0 eV": 0.72, "−0.3 to 0 eV": 0.51, "0 to 0.3 eV": 0.41, "0 to 1.5 eV": 0.37}, "shares_at_the_fermi_level_percent": {"Hf 5d": 61, "Au 5d": 5, "the rest": 34}, "states_at_the_fermi_level_per_eV_per_atom_of_its_element": {"Hf 5d": 0.57, "Au 5d": 0.043}}, "structure": {"origin_choice": 2, "cell": {"a": 3.491, "c": 6.33}, "sites": [["Hf", "2c", 0.25, 0.25, 0.1485], ["Au", "2c", 0.25, 0.25, 0.6278]], "relaxed_in": "r²SCAN", "starting_structure": "a calculated one from the Materials Project"}, "ground_state": {"method": "r²SCAN", "program": "our DFT code", "energy_above_hull_meV_per_atom": 0, "magnetic_order": "none"}, "notes_on_the_results": {"notes": ["Within 1.5 eV of the Fermi level the density of states, per eV and atom and averaged over about 0.1 eV, is highest (1.60) at −0.85 eV. It stays above half of that from −1.03 to −0.73 eV. Within 1.5 eV of the Fermi level it is lowest (0.24) at +0.80 eV."]}, "run_times": {"this_property": ["Our DFT code, r²SCAN single point with density of states (4 atoms, 600 k-points, 3,971-point k-mesh for the density of states): 13 s on 4 vCPUs (AMD EPYC)."]}}